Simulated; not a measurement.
{"formula": "Ca4Pd3Bi8", "space_group": "P-4m2", "property": "electric field gradients and quadrupole couplings", "method": {"name": "r²SCAN+rVV10", "program": "our DFT code", "known_error": "In our tests on 74 crystals, 83 quadrupole couplings of various elements lay typically 10% from the measured ones, and within 25% four times in five, though small ones can be far off."}, "notes": ["The gradients are for atoms at rest. Vzz is the tensor's principal value of largest size. A coupling is the size of eQVzz/h, for the isotope's tabulated quadrupole moment Q (Stone, IAEA, INDC(NDS)-0833, 2021, and for Bi arXiv:2503.19488). A site's number counts its element's sites in the structure's order. The gradients are calculated with harder PAW data than usual, which can change the gradients at elements other than Bi by about a tenth.", "Spin–orbit coupling is left out, which can move the gradients at and beside Bi. In our tests it moved some heavy elements' by next to nothing, and Bi's in Bi₂Se₃ by over half."], "caution": "Some of these results are doubtful; see the notes after them.", "structure": {"cell": {"a": 4.623, "c": 19.024}, "sites": [["Ca", "2g", 0, 0.5, 0.1176], ["Ca", "2g", 0, 0.5, 0.6119], ["Pd", "1a", 0, 0, 0], ["Pd", "1b", 0.5, 0.5, 0], ["Pd", "1c", 0.5, 0.5, 0.5], ["Bi", "2e", 0, 0, 0.2546], ["Bi", "2f", 0.5, 0.5, 0.251], ["Bi", "2g", 0, 0.5, 0.4258], ["Bi", "2g", 0, 0.5, 0.9185]], "relaxed_in": "r²SCAN+rVV10", "starting_structure": "a calculated one from the Alexandria database"}, "values": {"sites": {"Ca1": {"Vzz_1e21_V_per_m2": -0.65, "asymmetry": 0.2, "isotope": "43Ca", "quadrupole_coupling_size_MHz": 0.641, "highest_NQR_line_MHz": 0.137}, "Ca2": {"Vzz_1e21_V_per_m2": 0.74, "asymmetry": 0.21, "isotope": "43Ca", "quadrupole_coupling_size_MHz": 0.731, "highest_NQR_line_MHz": 0.156}, "Pd1": {"Vzz_1e21_V_per_m2": 3.24, "asymmetry": 0.0, "isotope": "105Pd", "quadrupole_coupling_size_MHz": 51.7, "highest_NQR_line_MHz": 15.5}, "Pd2": {"Vzz_1e21_V_per_m2": 2.93, "asymmetry": 0.0, "isotope": "105Pd", "quadrupole_coupling_size_MHz": 46.8, "highest_NQR_line_MHz": 14.1}, "Pd3": {"Vzz_1e21_V_per_m2": 3.46, "asymmetry": 0.0, "isotope": "105Pd", "quadrupole_coupling_size_MHz": 55.2, "highest_NQR_line_MHz": 16.6}, "Bi1": {"Vzz_1e21_V_per_m2": -51.8, "asymmetry": 0.13, "Vzz_axis": "along c", "isotope": "209Bi", "quadrupole_coupling_size_MHz": 529, "highest_NQR_line_MHz": 88.0}, "Bi2": {"Vzz_1e21_V_per_m2": -69.5, "asymmetry": 0.05, "Vzz_axis": "along c", "isotope": "209Bi", "quadrupole_coupling_size_MHz": 710, "highest_NQR_line_MHz": 118}, "Bi3": {"Vzz_1e21_V_per_m2": 41.0, "asymmetry": 0.27, "Vzz_axis": "along c", "isotope": "209Bi", "quadrupole_coupling_size_MHz": 418, "highest_NQR_line_MHz": 69.3}, "Bi4": {"Vzz_1e21_V_per_m2": 33.6, "asymmetry": 0.04, "Vzz_axis": "along c", "isotope": "209Bi", "quadrupole_coupling_size_MHz": 343, "highest_NQR_line_MHz": 57.1}}}, "ground_state": {"method": "r²SCAN+rVV10", "program": "our DFT code", "energy_above_hull_meV_per_atom": 58, "magnetic_order": "none"}, "notes_on_the_results": {"notes": ["At Bi1, a coarser mesh of k-points changes the gradient by 7%.", "By Löwdin's projections, Bi1's p orbital along the axis of Vzz holds 1.32 electrons, and the two across it 1.01 each on average; Bi2's p orbital along the axis of Vzz holds 1.36 electrons, and the two across it 1.00 each on average; Bi3's p orbital along the axis of Vzz holds 1.06 electrons, and the two across it 1.24 each on average. These counts move charge from anions to cations, so they compare only between sites with like neighbours, and to about 0.03 electron. In our tests such counts followed large changes of a gradient, but not always those of about 10%.", "The gradient at Pd1, Pd2 and Pd3 is what is left of large parts that cancel. In our repeats of gradients over 0.3 × 10²¹ V/m² that passed our other checks, our DFT code's and VASP's sizes differed by over a quarter at 3 of 36 sites of Pd and 12 of 55 of Pt.", "At Ca1, Ca2, Pd1, Pd2 and Pd3, a coarser mesh of k-points may change the gradient by up to a quarter, or by 0.04 × 10²¹ V/m² where it is small."]}, "run_times": {"this_property": ["Our DFT code, r²SCAN+rVV10 single point with electric field gradients, 2 runs (15 atoms, 800 eV cutoff): 1.8 min (256 k-points) and 2.5 min (484 k-points) on 16 vCPUs (Intel Xeon).", "Our DFT code, r²SCAN+rVV10 single point (15 atoms, 256 k-points): 45 s on 16 vCPUs (Intel Xeon).", "Together these used 81 vCPU-minutes."]}}